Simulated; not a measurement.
{"formula": "Ba3Sr2Au2", "space_group": "C2/m", "property": "magnetic ground state among collinear orders", "method": {"name": "r²SCAN", "program": "dft", "known_error": "On metals with no moment on V to Ni or in an f shell in our tests, it told rightly whether a magnet has a net moment or is an antiferromagnet in 4 of 7, gave moments to 7 of 18 that have no magnetic order, and made weak magnets' moments several times too large. Its competing phases and elements may have used any of our builds. Put on one zero, their energies agreed within 0.13 meV per atom in nine of ten, but about one magnetic run in fifty ended in another state."}, "notes": ["The values with spin–orbit coupling rest on a further run, with no atom moved and the spins started along c. All the others leave it out.", "The polarisation is averaged over about 0.1 eV."], "caution": "Some of these results are doubtful; see the notes after them.", "values": {"magnetic_order": "ferromagnetic", "kind_of_order_is_decided_in_this_method": false, "net_moment_μB_per_formula_unit": 0.38, "magnetisation_T": 0.014, "spin_polarisation_at_fermi_level_percent": 20, "with_spin_orbit": {"net_spin_moment_μB_per_formula_unit": 0.34}, "without_it_on_the_same_k_points": {"net_spin_moment_μB_per_formula_unit": 0.36}, "list_of_orders": [{"order": "parallel spins", "energy_meV_per_magnetic_atom": 0}, {"order": "no moments", "energy_meV_per_magnetic_atom": 22}]}, "structure": {"cell": {"a": 14.807, "b": 4.348, "c": 10.86, "beta": 118.19}, "sites": [["Ba", "2a", 0, 0, 0], ["Ba", "4i", 0.1148, 0, 0.4249], ["Sr", "4i", 0.314, 0, 0.1923], ["Au", "4i", 0.3215, 0, 0.7534]], "relaxed_in": "r²SCAN", "starting_structure": "a calculated one from the Alexandria database"}, "ground_state": {"method": "r²SCAN", "program": "dft", "energy_above_hull_meV_per_atom": 12}, "notes_on_the_results": {"notes": ["By their coarse meshes of k-points, the list's energies can be several meV off.", "The magnetic order is undecided, since no order with opposed spins was tried. The values are for parallel spins. The moment lies between the atoms. DFT often gives a metal weak moments that the real one lacks, so this one's may not be real.", "This is the lowest state found from two collinear starts. The list's distances and energies, per Sr, are from rougher runs with fewer k-points, on the structure relaxed from parallel spins. With the two compared states relaxed and with the full k-points, the best other state lies 25 meV per Sr higher. Most of the moment lies outside the spheres of the atoms that count as magnetic, so these energies aren't couplings between those atoms' spins."]}}